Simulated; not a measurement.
{"material": "Pt(001) on La₂SiO₅(−101) (X1 oxyorthosilicate structure)", "family": "metal films on oxides and halides", "design": {"metal": "Pt(001)", "substrate": "La2SiO5(-101)"}, "interface": "Pt(001) on La₂SiO₅(−101) (X1 oxyorthosilicate structure)", "metal_structure": "fcc", "model": "A clean film on a clean face, at 0 K. It is strained to a common cell with at least six of its atoms to a layer, and never to a smaller one or a multiple of that, even where the two lattices match, so it usually meets the face at many different sites. The work of adhesion is the work to part them, or twice the metal's surface energy if that is less. The contact angle follows from it by the Young–Dupré equation.", "method": "r²SCAN+rVV10 with PAW at 450 eV, in the DFT code. The learned potential PET-MAD searched for the face's reconstruction and the film's placing, and DFT relaxed the lowest that it found, with the ceramic's lower half held and the film's outer layers rigid. There is no dipole correction. Each material's crystal and surface energy, and an insulator's band edges, were calculated once beforehand, and aren't among this design's timed runs.", "check_against_measurements": {"summary": "The work of adhesion was compared with published wetting, mostly read at second hand (Harding 1970, Ogino 1973, Li 1992, Gladkikh 2015, and others). Nearly all is of liquid drops, whose works were divided by 0.78, the median ratio of the liquids' measured tensions to the calculated surface energies. On 46 pairs, changes were 0.73 J/m² off, against 0.84 for predicting none, but changes of substrate alone were no better than predicting none, and Fe, Co and Ni on silica came out about 1 J/m² too low. So the least change is supported only for a change of metal. A single contact angle, fitted to all pairs, does better, at 0.60. Pairs that reacted in the laboratory were left out, though some are allowed here, such as Ti on MgO. The angle was not scored, and the height and the barrier are unchecked. Three pairs that were found later, on Y₂O₃ and BaTiO₃, were missed by 0.4 to 0.6 J/m², and leave those figures nearly as they are. Only 16 of the listed crystals were compared, so the rest are unchecked, as are films of Sb, Bi and compounds.", "properties": {"work of adhesion": {"bar": "missed, with an error in a change of 0.73 J/m² where at most 0.45 was allowed, and 73% of signs right where 80% were needed", "least_change_taken_as_resolved": "0.8 J/m²"}}, "failed": {"a work of adhesion's change between two substrates": "an error in a change of 0.68 J/m², against a bar of 0.45 and 0.60 for predicting no change"}}, "work_of_adhesion_J_per_m2": 1.21, "work_to_part_J_per_m2": 1.21, "work_to_part_before_sides_relax_J_per_m2": 1.52, "work_to_part_by_PET_MAD_J_per_m2": 0.74, "given_back_as_sides_relax_J_per_m2": {"film": 0.13, "ceramic": 0.19}, "contact_angle_degrees": 121, "metal_surface_energy_J_per_m2": 2.5, "ceramic_surface_energy_mean_of_both_faces_J_per_m2": 0.92, "first_layer_above_highest_ceramic_atom_angstrom": 1.88, "first_layer_to_nearest_ceramic_atom": {"Pt–O": {"least_angstrom": 2.07, "mean_angstrom": 2.79, "film_atoms": 18, "film_atoms_near_the_least": 7, "near_means_within_angstrom": 0.35}, "Pt–La": {"least_angstrom": 2.9, "mean_angstrom": 3.44, "film_atoms": 18, "film_atoms_near_the_least": 4, "near_means_within_angstrom": 0.35}, "Pt–Si": {"least_angstrom": 3.09, "mean_angstrom": 3.88, "film_atoms": 18, "film_atoms_near_the_least": 4, "near_means_within_angstrom": 0.35}}, "in_the_top_angstrom_of_a_cell_of_the_bare_face": "5 O and 2 La", "area_angstrom2": 144.9, "film_principal_strains": [0.0663, -0.0206], "angle_as_laid_between_film_shortest_in_plane_bond_and_face_shortest_repeat_degrees": 10.5, "k_mesh": [2, 2, 1], "electron_barrier_with_HSE06_edges_eV": 3.63, "ceramic_HSE06_gap_on_its_mesh_eV": 6.28, "barrier_range_over_the_middle_atoms_eV": 0.45, "barrier_definition": "The bulk's HSE06 conduction edge, lined up on the electrostatic potential at the slab's middle atoms, less the slab's r²SCAN+rVV10 Fermi level. The range is the span of those atoms' line-ups. That span is between single sites of a thin, relaxed slab, and isn't the mean's error. In 173 test designs the innermost atoms alone moved the mean by at most about 0.25 eV.", "bulk_HSE06_and_r2SCAN_edges_seconds_on_16_CPUs": 377, "crystals": ["La₂SiO₅ is indexed in P21/c, with a = 9.288 Å, b = 7.463 Å, c = 7.031 Å, β = 108.5°, as DFT relaxed it. It started from the Materials Project's entry mp-5152, which PET-MAD relaxed first."], "structure_relaxed_by_PET_MAD": {"cell_angstrom": [[-9.705, 7.463, 0.0], [-9.705, -7.463, 0.0], [0.0, 0.0, 30.405]], "elements": ["O", "O", "O", "O", "O", "O", "O", "O", "O", "O", "La", "La", "La", "La", "Si", "Si", "Si", "Si", "La", "La", "La", "La", "O", "O", "O", "O", "O", "O", "O", "O", "O", "O", "O", "O", "O", "O", "O", "O", "O", "O", "O", "O", "La", "La", "La", "La", "Si", "Si", "Si", "Si", "La", "La", "La", "La", "O", "O", "O", "O", "O", "O", "O", "O", "O", "O", "O", "O", "O", "O", "O", "O", "O", "O", "O", "O", "La", "La", "La", "La", "Si", "Si", "Si", "Si", "La", "La", "La", "La", "O", "O", "O", "O", "O", "O", "O", "O", "O", "O", "O", "O", "O", "O", "O", "O", "O", "O", "O", "O", "La", "La", "La", "La", "Si", "Si", "Si", "Si", "La", "La", "La", "La", "O", "O", "O", "O", "O", "O", "O", "O", "O", "O", "Pt", "Pt", "Pt", "Pt", "Pt", "Pt", "Pt", "Pt", "Pt", "Pt", "Pt", "Pt", "Pt", "Pt", "Pt", "Pt", "Pt", "Pt", "Pt", "Pt", "Pt", "Pt", "Pt", "Pt", "Pt", "Pt", "Pt", "Pt", "Pt", "Pt", "Pt", "Pt", "Pt", "Pt", "Pt", "Pt", "Pt", "Pt", "Pt", "Pt", "Pt", "Pt", "Pt", "Pt", "Pt", "Pt", "Pt", "Pt", "Pt", "Pt", "Pt", "Pt", "Pt", "Pt", "Pt", "Pt", "Pt", "Pt", "Pt", "Pt", "Pt", "Pt", "Pt", "Pt", "Pt", "Pt", "Pt", "Pt", "Pt", "Pt", "Pt", "Pt"], "positions_angstrom": [[-1.15, 0.616, 5.5], [-10.854, 0.616, 5.5], [-14.304, -3.569, 5.762], [-14.304, 3.894, 5.762], [-7.136, 2.738, 5.928], [-7.136, -4.725, 5.928], [-12.169, -1.864, 6.047], [-2.465, -1.864, 6.047], [-16.858, -0.92, 6.165], [-7.154, -0.92, 6.165], [-12.216, -4.778, 6.361], [-12.216, 2.685, 6.361], [-8.574, 0.905, 6.425], [-8.574, -6.558, 6.425], [-11.404, -0.537, 6.542], [-1.699, -0.537, 6.542], [-5.698, 3.066, 6.633], [-15.403, 3.066, 6.633], [-8.412, 4.7, 6.858], [-8.412, -2.763, 6.858], [-14.547, -1.312, 6.825], [-4.842, -1.312, 6.825], [-9.968, -4.585, 7.126], [-9.968, 2.878, 7.126], [-4.922, 1.775, 7.206], [-14.626, 1.775, 7.206], [-10.046, -0.945, 7.402], [-10.046, 6.518, 7.402], [-2.771, 0.322, 7.454], [-12.476, 0.322, 7.454], [-6.142, 4.211, 7.765], [-6.142, -3.252, 7.765], [-12.368, -4.26, 8.635], [-12.368, 3.203, 8.635], [-15.762, -0.319, 8.937], [-6.057, -0.319, 8.937], [-8.469, 0.986, 8.927], [-8.469, -6.477, 8.927], [-13.64, -1.86, 9.116], [-3.936, -1.86, 9.116], [-8.627, 4.664, 9.195], [-8.627, -2.799, 9.195], [-3.975, 1.092, 9.443], [-13.679, 1.092, 9.443], [-10.063, -4.665, 9.576], [-10.063, 2.798, 9.576], [-12.899, -3.145, 9.734], [-12.899, 4.318, 9.734], [-7.126, 0.577, 9.789], [-16.83, 0.577, 9.789], [-9.979, -0.926, 9.946], [-9.979, 6.537, 9.946], [-16.055, -2.574, 10.086], [-6.35, -2.574, 10.086], [-1.666, 0.945, 10.34], [-11.371, 0.945, 10.34], [-6.379, 1.868, 10.385], [-16.083, 1.868, 10.385], [-11.535, -2.76, 10.556], [-11.535, 4.703, 10.556], [-13.946, -4.008, 10.637], [-13.946, 3.455, 10.637], [-17.392, -0.508, 10.896], [-7.688, -0.508, 10.896], [-4.103, 0.436, 11.804], [-13.84, 0.605, 11.875], [-7.544, 3.994, 12.125], [-7.586, -3.41, 12.045], [-9.95, -4.721, 12.181], [-9.967, 2.774, 12.12], [-15.13, -1.772, 12.314], [-5.391, -1.942, 12.33], [-10.152, -0.916, 12.373], [-10.108, 6.505, 12.383], [-5.462, 2.504, 12.676], [-15.123, 2.672, 12.713], [-1.848, 0.918, 12.769], [-11.523, 0.978, 12.794], [-14.368, -0.516, 12.962], [-4.661, -0.642, 12.931], [-8.62, 3.114, 12.997], [-8.595, -4.276, 12.99], [-11.476, -2.8, 13.143], [-11.438, 4.686, 13.197], [-17.524, -1.14, 13.284], [-7.887, -1.038, 13.267], [-12.874, -4.688, 13.522], [-12.863, 2.83, 13.628], [-7.916, 1.79, 13.565], [-7.762, -5.507, 13.604], [-12.988, -0.937, 13.744], [-3.331, -1.018, 13.8], [-5.77, 0.261, 13.719], [-15.384, 0.295, 13.952], [-9.183, 4.193, 14.104], [-9.134, -3.146, 14.06], [-5.667, 3.028, 14.978], [-5.592, -4.144, 15.072], [-18.625, -0.262, 15.229], [-9.011, -0.243, 15.32], [-1.719, 0.883, 15.244], [-11.385, 1.076, 15.345], [-16.725, -2.096, 15.474], [-6.789, -1.69, 15.495], [-11.58, -2.793, 15.514], [-11.474, 4.697, 15.655], [-6.768, 0.974, 16.013], [-16.658, 1.338, 15.976], [-12.981, -4.73, 15.985], [-12.942, 2.864, 16.085], [-6.056, 4.219, 16.038], [-6.093, -2.981, 16.118], [-10.002, -6.782, 16.009], [-10.072, 0.614, 16.201], [-12.951, -0.898, 16.28], [-3.095, -0.899, 16.495], [-9.23, 4.754, 16.481], [-9.417, -2.735, 16.418], [-4.545, 0.81, 16.334], [-14.352, 1.044, 16.746], [-9.313, 1.924, 16.83], [-9.318, -5.364, 16.295], [-14.316, -2.726, 16.523], [-4.736, -2.684, 16.988], [-6.908, 3.379, 17.166], [-7.212, -3.828, 16.978], [-10.708, -0.564, 17.169], [-0.704, -0.317, 17.265], [-25.57, 2.537, 18.999], [-19.107, -2.386, 19.355], [-18.566, -5.695, 18.923], [-22.412, 0.203, 19.298], [-21.726, -2.887, 19.214], [-21.294, -5.621, 19.146], [-30.398, -1.362, 19.096], [-25.071, -0.263, 19.208], [-24.33, -3.478, 19.035], [-23.922, -6.364, 18.805], [-23.43, -9.032, 19.229], [-27.666, -0.863, 19.094], [-27.188, -3.602, 19.025], [-26.659, -6.562, 19.134], [-16.452, -1.854, 19.257], [-29.935, -4.089, 19.075], [-19.69, 0.641, 19.108], [-22.883, 3.034, 19.19], [-14.835, -3.207, 21.04], [-18.057, -0.662, 21.087], [-17.487, -3.693, 21.013], [-21.28, 1.815, 21.092], [-20.777, -1.108, 21.066], [-20.158, -4.127, 21.068], [-19.681, -7.01, 21.011], [-24.078, 1.437, 21.03], [-23.448, -1.602, 21.009], [-22.919, -4.53, 21.036], [-22.349, -7.329, 21.007], [-26.753, 0.962, 21.005], [-26.087, -2.01, 21.016], [-25.571, -4.859, 20.986], [-25.028, -7.686, 21.045], [-28.752, -2.463, 21.01], [-28.281, -5.295, 20.975], [-31.476, -2.75, 21.036], [-25.599, 2.602, 22.942], [-19.129, -2.373, 22.942], [-18.59, -5.275, 22.942], [-22.364, 0.115, 22.942], [-21.825, -2.788, 22.942], [-21.286, -5.69, 22.942], [-30.452, -1.129, 22.942], [-25.06, -0.3, 22.942], [-24.521, -3.202, 22.942], [-23.982, -6.104, 22.942], [-23.443, -9.007, 22.942], [-27.756, -0.714, 22.942], [-27.217, -3.617, 22.942], [-26.678, -6.519, 22.942], [-16.434, -1.958, 22.942], [-29.912, -4.031, 22.942], [-19.668, 0.529, 22.942], [-22.903, 3.017, 22.942], [-14.816, -3.202, 24.905], [-18.051, -0.714, 24.905], [-17.512, -3.617, 24.905], [-21.286, 1.773, 24.905], [-20.747, -1.129, 24.905], [-20.208, -4.031, 24.905], [-19.668, -6.934, 24.905], [-23.982, 1.359, 24.905], [-23.443, -1.544, 24.905], [-22.903, -4.446, 24.905], [-22.364, -7.348, 24.905], [-26.678, 0.944, 24.905], [-26.138, -1.958, 24.905], [-25.599, -4.86, 24.905], [-25.06, -7.763, 24.905], [-28.834, -2.373, 24.905], [-28.295, -5.275, 24.905], [-31.53, -2.788, 24.905]]}, "structure_relaxed_by_DFT": {"cell_angstrom": [[-9.705, 7.463, 0.0], [-9.705, -7.463, 0.0], [0.0, 0.0, 30.405]], "elements": ["O", "O", "O", "O", "O", "O", "O", "O", "O", "O", "La", "La", "La", "La", "Si", "Si", "Si", "Si", "La", "La", "La", "La", "O", "O", "O", "O", "O", "O", "O", "O", "O", "O", "O", "O", "O", "O", "O", "O", "O", "O", "O", "O", "La", "La", "La", "La", "Si", "Si", "Si", "Si", "La", "La", "La", "La", "O", "O", "O", "O", "O", "O", "O", "O", "O", "O", "O", "O", "O", "O", "O", "O", "O", "O", "O", "O", "La", "La", "La", "La", "Si", "Si", "Si", "Si", "La", "La", "La", "La", "O", "O", "O", "O", "O", "O", "O", "O", "O", "O", "O", "O", "O", "O", "O", "O", "O", "O", "O", "O", "La", "La", "La", "La", "Si", "Si", "Si", "Si", "La", "La", "La", "La", "O", "O", "O", "O", "O", "O", "O", "O", "O", "O", "Pt", "Pt", "Pt", "Pt", "Pt", "Pt", "Pt", "Pt", "Pt", "Pt", "Pt", "Pt", "Pt", "Pt", "Pt", "Pt", "Pt", "Pt", "Pt", "Pt", "Pt", "Pt", "Pt", "Pt", "Pt", "Pt", "Pt", "Pt", "Pt", "Pt", "Pt", "Pt", "Pt", "Pt", "Pt", "Pt", "Pt", "Pt", "Pt", "Pt", "Pt", "Pt", "Pt", "Pt", "Pt", "Pt", "Pt", "Pt", "Pt", "Pt", "Pt", "Pt", "Pt", "Pt", "Pt", "Pt", "Pt", "Pt", "Pt", "Pt", "Pt", "Pt", "Pt", "Pt", "Pt", "Pt", "Pt", "Pt", "Pt", "Pt", "Pt", "Pt"], "positions_angstrom": [[-1.15, 0.616, 5.5], [-10.854, 0.616, 5.5], [-14.304, -3.569, 5.762], [-14.304, 3.894, 5.762], [-7.136, 2.738, 5.928], [-7.136, -4.725, 5.928], [-12.169, -1.864, 6.047], [-2.465, -1.864, 6.047], [-16.858, -0.92, 6.165], [-7.154, -0.92, 6.165], [-12.216, -4.778, 6.361], [-12.216, 2.685, 6.361], [-8.574, 0.905, 6.425], [-8.574, -6.558, 6.425], [-11.404, -0.537, 6.542], [-1.699, -0.537, 6.542], [-5.698, 3.066, 6.633], [-15.403, 3.066, 6.633], [-8.412, 4.7, 6.858], [-8.412, -2.763, 6.858], [-14.547, -1.312, 6.825], [-4.842, -1.312, 6.825], [-9.968, -4.585, 7.126], [-9.968, 2.878, 7.126], [-4.922, 1.775, 7.206], [-14.626, 1.775, 7.206], [-10.046, -0.945, 7.402], [-10.046, 6.518, 7.402], [-2.771, 0.322, 7.454], [-12.476, 0.322, 7.454], [-6.142, 4.211, 7.765], [-6.142, -3.252, 7.765], [-12.368, -4.26, 8.635], [-12.368, 3.203, 8.635], [-15.762, -0.319, 8.937], [-6.057, -0.319, 8.937], [-8.469, 0.986, 8.927], [-8.469, -6.477, 8.927], [-13.64, -1.86, 9.116], [-3.936, -1.86, 9.116], [-8.627, 4.664, 9.195], [-8.627, -2.799, 9.195], [-3.975, 1.092, 9.443], [-13.679, 1.092, 9.443], [-10.063, -4.665, 9.576], [-10.063, 2.798, 9.576], [-12.899, -3.145, 9.734], [-12.899, 4.318, 9.734], [-7.126, 0.577, 9.789], [-16.83, 0.577, 9.789], [-9.979, -0.926, 9.946], [-9.979, 6.537, 9.946], [-16.055, -2.574, 10.086], [-6.35, -2.574, 10.086], [-1.666, 0.945, 10.34], [-11.371, 0.945, 10.34], [-6.379, 1.868, 10.385], [-16.083, 1.868, 10.385], [-11.535, -2.76, 10.556], [-11.535, 4.703, 10.556], [-13.946, -4.008, 10.637], [-13.946, 3.455, 10.637], [-17.392, -0.508, 10.896], [-7.688, -0.508, 10.896], [-4.097, 0.427, 11.815], [-13.848, 0.584, 11.88], [-7.527, 3.975, 12.144], [-7.585, -3.416, 12.053], [-9.952, -4.734, 12.191], [-9.952, 2.757, 12.146], [-15.145, -1.794, 12.347], [-5.412, -1.945, 12.361], [-10.149, -0.914, 12.382], [-10.112, 6.512, 12.389], [-5.452, 2.514, 12.653], [-15.126, 2.654, 12.675], [-1.853, 0.914, 12.744], [-11.531, 0.968, 12.763], [-14.369, -0.534, 12.969], [-4.664, -0.645, 12.941], [-8.606, 3.107, 13.021], [-8.591, -4.291, 12.989], [-11.451, -2.806, 13.117], [-11.425, 4.678, 13.159], [-17.516, -1.149, 13.263], [-7.873, -1.068, 13.243], [-12.868, -4.676, 13.534], [-12.863, 2.837, 13.618], [-7.898, 1.799, 13.633], [-7.753, -5.523, 13.598], [-12.982, -0.957, 13.746], [-3.336, -1.026, 13.822], [-5.766, 0.274, 13.726], [-15.37, 0.284, 13.975], [-9.169, 4.214, 14.107], [-9.128, -3.163, 14.069], [-5.648, 3.084, 14.986], [-5.596, -4.139, 15.042], [-18.613, -0.234, 15.213], [-9.02, -0.264, 15.334], [-1.719, 0.895, 15.237], [-11.385, 1.091, 15.324], [-16.715, -2.058, 15.518], [-6.802, -1.674, 15.489], [-11.574, -2.782, 15.522], [-11.475, 4.687, 15.63], [-6.778, 1.022, 15.927], [-16.651, 1.347, 15.923], [-12.987, -4.707, 15.934], [-12.961, 2.884, 16.02], [-6.047, 4.248, 16.074], [-6.096, -2.972, 16.082], [-9.997, -6.767, 15.995], [-10.075, 0.626, 16.182], [-12.955, -0.877, 16.228], [-3.091, -0.892, 16.426], [-9.226, 4.787, 16.452], [-9.408, -2.696, 16.4], [-4.551, 0.822, 16.333], [-14.354, 1.05, 16.756], [-9.292, 1.929, 16.802], [-9.323, -5.35, 16.316], [-14.311, -2.706, 16.597], [-4.737, -2.671, 16.949], [-6.904, 3.395, 17.192], [-7.216, -3.818, 16.945], [-10.749, -0.513, 17.173], [-0.69, -0.338, 17.231], [-25.559, 2.43, 18.994], [-19.11, -2.428, 19.333], [-18.573, -5.692, 18.91], [-22.42, 0.135, 19.269], [-21.737, -2.879, 19.178], [-21.315, -5.624, 19.151], [-30.404, -1.398, 19.077], [-25.078, -0.32, 19.186], [-24.344, -3.456, 19.03], [-23.957, -6.304, 18.818], [-23.45, -9.028, 19.207], [-27.68, -0.896, 19.15], [-27.185, -3.723, 18.998], [-26.694, -6.566, 19.131], [-16.483, -1.837, 19.194], [-29.943, -4.104, 19.1], [-19.73, 0.631, 19.087], [-22.888, 2.95, 19.174], [-14.855, -3.244, 20.97], [-18.078, -0.69, 21.044], [-17.486, -3.739, 20.942], [-21.285, 1.767, 21.059], [-20.774, -1.139, 21.021], [-20.158, -4.147, 21.027], [-19.698, -7.028, 20.959], [-24.074, 1.381, 21.007], [-23.454, -1.628, 20.983], [-22.922, -4.538, 21.008], [-22.365, -7.351, 20.961], [-26.751, 0.926, 20.985], [-26.098, -2.072, 20.978], [-25.567, -4.9, 20.952], [-25.046, -7.717, 21.012], [-28.792, -2.485, 20.999], [-28.287, -5.306, 20.962], [-31.518, -2.793, 21.004], [-25.614, 2.573, 22.862], [-19.144, -2.403, 22.862], [-18.605, -5.305, 22.862], [-22.379, 0.085, 22.862], [-21.84, -2.817, 22.862], [-21.301, -5.72, 22.862], [-30.466, -1.159, 22.862], [-25.075, -0.33, 22.862], [-24.536, -3.232, 22.862], [-23.997, -6.134, 22.862], [-23.458, -9.036, 22.862], [-27.771, -0.744, 22.862], [-27.232, -3.646, 22.862], [-26.692, -6.549, 22.862], [-16.449, -1.988, 22.862], [-29.927, -4.061, 22.862], [-19.684, 0.5, 22.862], [-22.918, 2.987, 22.862], [-14.831, -3.232, 24.824], [-18.066, -0.744, 24.824], [-17.527, -3.646, 24.824], [-21.301, 1.743, 24.824], [-20.762, -1.159, 24.824], [-20.223, -4.061, 24.824], [-19.684, -6.963, 24.824], [-23.997, 1.329, 24.824], [-23.458, -1.574, 24.824], [-22.918, -4.476, 24.824], [-22.379, -7.378, 24.824], [-26.692, 0.914, 24.824], [-26.153, -1.988, 24.824], [-25.614, -4.89, 24.824], [-25.075, -7.793, 24.824], [-28.849, -2.403, 24.824], [-28.31, -5.305, 24.824], [-31.545, -2.817, 24.824]]}, "run_times": ["search of a film's placings with PET-MAD (200 atoms): 229 s on 16 vCPUs (AMD EPYC).", "r²SCAN+rVV10 relaxation of a slab, 5 runs (72 to 200 atoms): 88 to 1,203 s each on 16 vCPUs (AMD EPYC).", "r²SCAN+rVV10 levels of a slab (200 atoms): 419 s on 16 vCPUs (Intel Xeon)."]}